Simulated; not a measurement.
{"formula": "Ca3AsBr3", "space_group": "Pm-3m", "property": "dielectric response", "method": {"name": "r²SCAN perturbation theory for the field, and r²SCAN+rVV10 finite displacements for the vibrations, at 0 K", "program": "dft", "known_error": "In our tests against measurements, in r²SCAN, electronic permittivities of main-group and closed-shell compounds were typically 4% too high (65 crystals), and static ones under 20 were 4% off (85, mostly measured at room temperature)."}, "notes": ["The indices and the reflectance, at normal incidence, hold well below the gap and above the vibrations, and the polarisability is by Clausius and Mossotti's relation.", "Tensors have x along a and y in the plane of a and b, and a Born tensor is that of the atom at its site's listed position, with a row for each direction of the field.", "The listed frequencies are harmonic, at Γ and transverse, with each degenerate set given once. Stability away from Γ wasn't calculated.", "The remaining notes are on the crystal's structure and ground state.", "The gap in r²SCAN+rVV10 is typically 20 to 30% too narrow, by our tests."], "values": {"static_permittivity": 9.62, "electronic_permittivity": 4.57, "ionic_permittivity": 5.05, "refractive_index": 2.14, "principal_refractive_indices": [2.138, 2.138, 2.138], "birefringence": 0.0, "reflectance_below_the_gap": 0.132, "electronic_polarisability_Å3_per_formula_unit": 26.5, "static_permittivity_tensor": [[9.62, 0, 0], [0, 9.62, 0], [0, 0, 9.62]], "electronic_permittivity_tensor": [[4.57, 0, 0], [0, 4.57, 0], [0, 0, 4.57]], "born_charges_e": [{"site": "Ca", "mean": 2.34, "tensor": [[2.84, 0, 0], [0, 2.09, 0], [0, 0, 2.09]]}, {"site": "As", "mean": -2.89}, {"site": "Br", "mean": -1.38, "tensor": [[-0.48, 0, 0], [0, -1.82, 0], [0, 0, -1.82]]}], "infrared_active_frequencies_cm-1": [43, 115, 178, 204], "permittivity_that_each_adds": [0.68, 0.0, 3.48, 0.89], "other_optical_frequencies_cm-1": [70, 177], "highest_polar_longitudinal_frequency_cm-1": 259}, "structure": {"cell": {"a": 5.889}, "sites": [["Ca", "3c", 0, 0.5, 0.5], ["As", "1b", 0.5, 0.5, 0.5], ["Br", "3d", 0.5, 0, 0]], "relaxed_in": "r²SCAN+rVV10", "starting_structure": "a calculated one from the Materials Project"}, "ground_state": {"method": "r²SCAN+rVV10", "program": "dft", "energy_above_hull_meV_per_atom": 0, "magnetic_order": "none"}, "notes_on_the_results": {"notes": ["Of the 5.05 that the ions add to the mean permittivity, 3.48 comes from the vibration at 178 cm⁻¹ (kinetic energy 68% Ca and 27% Br), 0.89 from that at 204 cm⁻¹ (68% Ca and 30% As) and 0.68 from that at 43 cm⁻¹ (85% Br). The polar vibrations' mean frequency, weighted by what each adds and taken over inverse squares, is 102 cm⁻¹.", "The lowest optical vibration's kinetic energy is 85% Br, and the highest one's 68% Ca and 30% As.", "The structure's symmetry forbids piezoelectricity."]}, "run_times": {"this_property": ["r²SCAN+rVV10 finite-difference Γ-point phonons with their ground state (7 atoms, 5×5×5 k-mesh): 23 s on 16 vCPUs (AMD EPYC).", "r²SCAN DFPT permittivity and Born charges with their ground state (7 atoms, 5×5×5 k-mesh, further k-points of its own for the field's response): 27 s on 4 vCPUs (AMD EPYC).", "Together these used 7.9 vCPU-minutes."]}}